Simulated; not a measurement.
{"property": "XPS core-level shifts at a defect", "host": "zinc-blende CdTe", "formula": "CdTe", "space_group": "F-43m", "defect": "P on a site of Te", "symbol": "P_Te(-1)", "charge": -1, "series": ["Core-level shifts of the host's atoms around a guest on a site of Te in zinc-blende CdTe"], "method": "Every value is calculated by DFT, and not measured, in the plane-wave PAW program VASP 6.6.1. The cell has 216 sites, on a lattice from r²SCAN in our DFT code, with one mean-value k-point, a cutoff of 320 eV and the PAW files Cd, P_GW and Te_GW. The start is the lowest state of this charge in an earlier search of many sites, shapes and spins, in r²SCAN and HSE06. Its relaxation is in the meta-GGA r²SCAN, as a closed shell. That state's bonds, charges and core levels are used to choose at most three atoms, within 5.5 Å of the defect. On that structure, r²SCAN, the screened hybrid HSE06 and the GGA PBEsol give each one's binding energy as the difference of two total energies (ΔSCF), without and with a whole core hole. Its electron leaves the cell, the valence electrons relax, and the atoms and the other core electrons are held. The hole has no spin, and there is no spin–orbit coupling. Such an energy holds a constant of the PAW file, so only its shift is given, from a reference in the same supercell. Our own code aligns each cell with the perfect one by its far atoms' core levels, and takes out the potential of a charged defect's images, as Kumagai and Oba's point charges (Phys. Rev. B 89, 195205) in the crystal's calculated static permittivity. Bader charges are from critic2, with the smooth valence density summed in the whole density's basins, so they can differ from all-electron ones. The warm-ups start from neutral atoms' density, which in a charged cell draws a harmless warning from VASP's mixer (BRMIX).", "definitions": "A positive shift is to a higher binding energy. It's that between two peaks of one sample, with one Fermi level, in the limit of few defects. A defect that moves the Fermi level also moves all the peaks together, which isn't counted. A charged defect's own potential is counted, with no screening by free carriers or by a nearby defect of the other sign. The initial-state part is from the Kohn–Sham core level in the ground state, and the screening part is the rest, which is negative where the electrons screen the hole better than at the reference. The final state is the one that an SCF with a closed shell reached, and there are no satellites, widths or intensities. Few atoms lie beside a dilute defect, so a shift doesn't show that its peak could be seen. A small v is a vacancy.", "lab_check": "This method missed its lab check, whose mark was a mean miss of 25%. On 36 shifts of a host's atom with one or two known bonds changed, r²SCAN's mean miss was 0.63 eV, or 56% of the measured shifts' mean size (59% in HSE06 and 52% in PBEsol). Of the 34 that were measured at 0.3 eV or more, it gave 33 the right sign and 1 almost no shift, but it gave the smaller shift of Si–H in silicon the wrong sign. All are lines of O, C, Si, Ge or As, so no metal's line was checked, and none was measured at a lone defect in a bulk crystal. They are of the same bond at a surface, at an interface or in a film, where its strain, screening and charge differ. Our shift was too large in 13 of the 14 where our defect was charged (mostly O–H), and too small in 15 of the 22 where it was neutral. On 6 shifts between two forms of a guest, mostly in heavily doped or implanted samples, r²SCAN's mean miss was 2.55 eV (89%), with every sign right. Most of that miss is from two shifts in SiO₂ between forms of opposite charge, which it made about 2.5 times too large.", "known_error": "In our tests in r²SCAN, a cell about twice as large moved 35 shifts at 16 charged defects by a mean 0.02 eV (1.5% of their mean size) and at most 0.08, and 12 shifts at 6 neutral ones by a mean 0.04 eV (6%) and at most 0.15, at a deep defect in silicon. A cutoff of 600 eV with harder PAW files for the light elements moved 20 shifts by a mean 0.01 eV (0.7%). Like atoms' core levels in the perfect cells differ by up to 0.04 eV, and mostly by under 0.01, so a shift of under 0.1 eV means little. Searching 61 defects again, with three times the random moves, found a lower state at 7 of their 183 stable charges (4%).", "notes": ["P's own line isn't given, as this defect is the reference for P's other forms in this crystal."], "lines": [{"line": "Cd 3d", "atom": "Cd3", "which": "the Cd whose bonds the defect changes most, or one of several such, which is on or near a site of its own, 2.5 Å from the nearest part of the defect", "neighbours_in_r²SCAN": "1 P at 2.51 Å and 3 Te at 2.90 Å", "Bader_charge_in_r²SCAN_e": 0.6, "against": "the line of Cd in the perfect crystal", "shift_eV": {"r²SCAN": -0.57, "HSE06": -0.57, "PBEsol": -0.5}, "agreement_between_methods": "The three methods agree on the sign. They span 0.07 eV, or 13% of their mean size.", "parts_in_r²SCAN_eV": {"initial_state": -0.54, "screening": -0.03}, "alignment_and_images_included_in_r²SCAN_eV": -0.21, "reference_sites_in_r²SCAN": [{"neighbours": "4 Te at 2.84 Å", "Bader_charge_e": 0.6}]}, {"line": "Te 3d", "atom": "Te11", "which": "of the Te at and around the defect, the one with the largest initial-state shift, which is on or near a site of its own, 4.6 Å from the nearest part of the defect", "neighbours_in_r²SCAN": "4 Cd at 2.83 to 2.90 Å", "Bader_charge_in_r²SCAN_e": -0.6, "against": "the line of Te in the perfect crystal", "shift_eV": {"r²SCAN": -0.31, "HSE06": -0.31, "PBEsol": -0.29}, "agreement_between_methods": "The three methods agree on the sign. They span 0.02 eV, or 7% of their mean size.", "parts_in_r²SCAN_eV": {"initial_state": -0.3, "screening": -0.01}, "alignment_and_images_included_in_r²SCAN_eV": -0.2, "reference_sites_in_r²SCAN": [{"neighbours": "4 Cd at 2.84 Å", "Bader_charge_e": -0.6}]}], "structure_in_r²SCAN": {"shape": "One P lies on a 4-fold site of Te, with 4 Cd at 2.51 Å.", "largest_force_eV_per_Å": 0.02, "triplet_above_the_closed_shell_at_this_structure_and_k_point_eV": 1.64, "nearest_and_most_shifted_atoms": {"columns": "atom, x, y and z (Å from the defect's middle), Bader charge (e), and initial-state shift (eV; Cd 3d and Te 3d) from its own site in the perfect crystal, or for one of the defect's own atoms from its reference", "rows": ["P1 0.000 0.000 0.000 -0.78 –", "Cd2 1.447 -1.448 1.453 +0.60 -0.54", "Cd3 -1.452 1.448 1.447 +0.60 -0.54", "Cd4 -1.448 -1.449 -1.451 +0.60 -0.54", "Cd5 1.451 1.451 -1.448 +0.60 -0.54", "Te6 3.236 -3.236 0.027 -0.60 -0.30", "Te7 0.026 3.238 -3.235 -0.60 -0.30", "Te8 -3.237 -3.236 -0.025 -0.60 -0.30", "Te9 3.238 0.026 -3.235 -0.60 -0.30", "Te10 -3.238 -0.025 -3.236 -0.60 -0.30", "Te11 -0.027 3.237 3.237 -0.60 -0.30", "Te12 -0.025 -3.238 -3.237 -0.60 -0.30", "Te13 3.237 -0.024 3.239 -0.60 -0.30", "Te14 3.237 3.238 -0.023 -0.60 -0.30", "Te15 -3.238 3.238 0.027 -0.60 -0.30", "Te16 0.024 -3.237 3.239 -0.60 -0.30", "Te17 -3.238 0.025 3.239 -0.60 -0.30"]}, "primitive_cell_Å": ["3.2787 -3.2787 0.0000", "-3.2787 0.0000 -3.2787", "3.2787 3.2787 0.0000"], "supercell_matrix": [[-3, -6, -3], [-3, 0, 3], [-3, 0, -3]], "nearest_image_Å": 19.7}, "run_times": ["r²SCAN relaxation in VASP, with core levels and a triplet's single point (216 atoms): 2,159 s on 16 vCPUs (Intel Xeon).", "r²SCAN relaxation of the perfect cell in VASP, with core levels (216 atoms): 1,719 s on 16 vCPUs (AMD EPYC).", "r²SCAN single point in VASP, and its Bader charges in critic2, 2 runs (216 atoms): 1,943 to 2,111 s each on 16 vCPUs (AMD EPYC).", "r²SCAN single points without a core hole and with each, in VASP, from a semilocal warm-up, 3 runs (216 atoms): 1,744 to 5,720 s each on 16 vCPUs (Intel Xeon).", "HSE06 single point without a core hole, in VASP, from a semilocal warm-up, 2 runs (216 atoms): 5,432 to 7,126 s each on 16 vCPUs (Intel Xeon).", "HSE06 single point with a core hole, in VASP, from a semilocal warm-up, 4 runs (216 atoms): 4,794 to 8,454 s each on 16 vCPUs (AMD EPYC, Intel Xeon).", "PBEsol single points without a core hole and with each, in VASP, from a semilocal warm-up, 3 runs (216 atoms): 1,318 to 4,057 s each on 16 vCPUs (AMD EPYC, Intel Xeon).", "PBEsol single point without a core hole, in VASP, from a semilocal warm-up (216 atoms): 646 s on 16 vCPUs (Intel Xeon)."]}